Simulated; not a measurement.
{"material": "amorphous SiO₂/largely crystalline HfO₂ with an oxide layer of 75% Mo and 25% Ti", "family": "dipole layers between amorphous silica and largely crystalline hafnia", "design": {"dopant": "Mo", "codopant": "Ti", "share": 25}, "added_cations_1e14_per_cm2": {"Mo": 5.44, "Ti": 1.81}, "method": "Learned potentials made this structure. NEP89 quenched the two films, and PET-MAD relaxed them, and then, with every mass set to 25 u, melted the middle of the stack at 5000 K, held it at 3200 K for 4.5 ps, cooled it to 1400 K in 9 ps and then to 100 K, and relaxed it. r²SCAN at 500 eV (PAW, Γ point, dipole correction) then relaxed it for up to 12 steps, towards 0.12 eV/Å. Atoms tagged 0 stayed where the potentials put them, and those tagged 2 moved as one body. The undoped stacks' and crystalline oxides' values were calculated beforehand in the DFT code, with the same PAW files. A threshold shift is the vacuum step of a blank, which is the same stack with a layer of HfO₂, less this stack's.", "check_against_measurements": "This method missed its check: for six elements, differences between mean shifts were 0.32 V off, where 0.25 was allowed and predicting no change gives 0.44. That supports a large change's direction, and not its size. The other quantities are unchecked. No measured shift was compared for Mo. Measured with Ti alone, in other stacks: about +0.25 V for 1 nm of its oxide (Maeng et al., Applied Physics Letters 96, 082905, 2010).", "limits": "There is no silicon channel, gate metal or fixed charge, and the layer was put at the interface by hand. The potentials have no explicit long-range electrostatics. PET-MAD's energies favour large dipoles more than r²SCAN's do, so it probably exaggerates differences between layers. The slab's free faces can set its gap. The melt's height is fixed by an assumed volume for each oxide, which the added thickness mostly repeats.", "note": "This is one small glass. Its step scatters from glass to glass by 0.6 to 1.2 V, depending on the layer, so only the mean of many is a prediction. A state's shares are as the DFT code divides it among the atoms, and another division would give other shares.", "zero_of_the_shifts": "The blank only adds HfO₂ to HfO₂, which should shift nothing, yet its vacuum step lies 0.26 ± 0.05 V from that of the stack with no layer, for an unknown cause. So the zero of these shifts is unsure by about that much, and those from the blank were mostly more negative than the measured ones.", "threshold_shift_of_all_cells_V": {"mean": -0.298, "standard_error": 0.073, "cells": 119, "mean_from_the_stack_with_no_layer": -0.015}, "r2SCAN": {"vacuum_step_hafnia_less_silica_eV": -1.994, "slab_gap_eV": 1.67, "highest_filled_state_shares": {"O": 0.97, "Si": 0.0, "Hf": 0.0, "Mo": 0.03, "Ti": 0.0}, "lowest_empty_state_shares": {"O": 0.37, "Si": 0.01, "Hf": 0.02, "Mo": 0.6, "Ti": 0.01}, "threshold_shift_V": 0.612, "largest_force_left_eV_per_angstrom": 0.083, "dopants": {"Mo": {"effective_coordination_number": 3.86, "oxygen_bond_angstrom": 1.791, "share_of_its_oxygens_on_Si": 0.04, "share_of_its_oxygens_on_Hf": 0.5}, "Ti": {"effective_coordination_number": 4.98, "oxygen_bond_angstrom": 1.92, "share_of_its_oxygens_on_Si": 0.1, "share_of_its_oxygens_on_Hf": 0.4}}, "Si_O_Si_bridges": 47, "oxygens_on_one_Si": 2, "O_O_bonds": 0}, "structure_from_the_learned_potentials": {"cell_angstrom": [10.5, 10.5, 30.0], "elements": "O O O O O O O O Si O Si O O O Si O Si O O Si O Si O O Si Si Si O O O Si O O O Si O Si O O O Si O O O O O O O O Si Si Si Si O Si O O O O Si O O Si O Si O Si O O O Si Si Hf O O Hf Hf O O O O Hf O O O O O Hf O Hf O O O O Hf O O Hf O Hf O Hf O O O O O O Hf O O O O Hf Hf Hf O Hf O O Hf O O O Hf O Hf O O O Hf Hf O O Hf O Hf O O O Hf O Hf O Mo O Mo Ti O O O Mo Mo O O O O O O O O Mo O O Mo O O O O O Ti O O O", "tags": "001010101101101100101000000111100101010101101000101000101111001110101011212122221212212111121121211212122211222212112122112122122122112111121211111111111111111111111111111111", "positions_angstrom": [[5.346, 7.885, 5.325], [6.791, 5.822, 5.725], [7.588, 1.42, 12.287], [0.037, 2.566, 6.541], [0.307, 3.596, 17.428], [3.437, 4.273, 7.959], [8.602, 5.081, 11.957], [1.665, 0.792, 5.572], [3.739, 8.689, 11.185], [6.47, 1.142, 10.007], [1.586, 2.216, 6.335], [7.242, 5.146, 9.651], [0.388, 9.113, 10.561], [2.336, 8.826, 7.071], [7.259, 10.407, 9.257], [1.687, 3.371, 9.731], [7.77, 0.373, 6.173], [4.191, 5.452, 5.701], [6.42, 3.623, 11.481], [1.474, 7.513, 7.547], [4.962, 1.591, 12.084], [8.383, 5.905, 5.995], [7.542, 0.557, 7.769], [5.347, 9.317, 7.521], [9.937, 8.491, 5.784], [5.214, 8.133, 8.636], [2.143, 9.734, 5.71], [0.345, 3.774, 11.859], [0.535, 6.598, 15.527], [4.124, 8.01, 9.758], [9.979, 10.39, 10.924], [5.153, 6.782, 7.72], [8.458, 3.424, 7.86], [2.37, 1.996, 11.859], [2.932, 2.97, 8.774], [3.474, 10.263, 10.929], [5.375, 6.476, 6.123], [7.309, 9.138, 12.14], [8.534, 5.994, 7.62], [2.431, 7.86, 11.553], [9.028, 3.075, 6.362], [9.953, 9.329, 15.718], [9.826, 4.778, 9.652], [8.937, 9.77, 5.874], [0.268, 6.479, 11.349], [9.098, 7.178, 5.248], [3.725, 9.862, 5.269], [1.899, 6.135, 6.768], [8.709, 10.279, 9.943], [8.52, 4.809, 8.73], [6.355, 7.889, 12.514], [2.922, 4.879, 6.529], [5.168, 9.394, 5.892], [10.449, 7.977, 7.239], [7.967, 10.455, 12.871], [0.84, 8.941, 5.006], [6.549, 8.888, 9.42], [0.188, 1.326, 10.638], [9.537, 10.334, 12.497], [1.102, 2.6, 11.045], [6.382, 10.398, 5.459], [2.355, 1.893, 7.721], [1.105, 7.673, 10.656], [3.95, 2.163, 9.742], [6.381, 1.99, 11.408], [8.192, 1.866, 5.665], [3.675, 1.353, 11.156], [2.261, 3.598, 5.737], [1.529, 7.241, 9.136], [8.988, 4.465, 5.51], [10.056, 5.046, 11.242], [7.136, 5.063, 11.268], [3.896, 2.387, 24.569], [9.263, 0.638, 21.218], [2.607, 4.14, 24.939], [5.346, 7.594, 19.635], [1.23, 4.139, 23.47], [0.108, 9.389, 23.173], [7.888, 5.882, 22.979], [7.882, 9.384, 22.978], [5.424, 1.924, 15.707], [3.892, 9.387, 24.57], [6.011, 4.142, 17.626], [5.361, 5.888, 23.172], [5.047, 7.637, 24.99], [9.331, 2.379, 19.274], [2.634, 9.387, 22.987], [5.41, 4.165, 19.704], [4.0, 0.698, 21.016], [0.141, 3.989, 19.559], [8.927, 5.172, 18.705], [7.852, 7.636, 24.931], [6.765, 0.621, 21.339], [6.684, 5.938, 19.313], [1.23, 7.64, 23.471], [9.267, 4.208, 21.058], [2.602, 0.637, 24.941], [2.764, 9.4, 20.912], [1.516, 7.608, 21.182], [3.898, 5.887, 24.567], [1.495, 0.654, 21.358], [6.481, 4.139, 23.464], [3.326, 3.581, 16.485], [10.293, 7.64, 24.994], [5.048, 4.138, 24.992], [2.604, 7.64, 24.943], [6.582, 2.364, 19.526], [1.474, 4.143, 21.289], [9.141, 9.387, 24.562], [2.638, 5.891, 22.986], [0.11, 2.389, 23.173], [5.357, 9.389, 23.174], [6.72, 4.199, 21.299], [9.143, 2.388, 24.563], [5.497, 0.599, 19.652], [0.08, 0.737, 19.7], [5.044, 0.638, 24.994], [2.813, 2.371, 20.886], [7.851, 0.64, 24.927], [10.291, 0.638, 24.991], [3.73, 9.377, 17.154], [4.16, 2.466, 18.949], [7.854, 4.14, 24.94], [1.139, 9.466, 19.576], [6.474, 0.639, 23.462], [7.885, 2.396, 22.979], [8.112, 9.335, 20.821], [0.113, 5.89, 23.178], [10.295, 4.137, 24.993], [9.021, 9.952, 19.049], [1.228, 0.639, 23.469], [9.142, 5.886, 24.565], [2.426, 8.849, 15.75], [6.77, 7.546, 21.327], [6.477, 7.639, 23.461], [5.101, 9.331, 15.513], [2.783, 5.862, 20.884], [2.953, 0.861, 16.833], [6.516, 9.313, 19.572], [2.636, 2.385, 22.987], [8.137, 5.943, 20.826], [5.358, 2.389, 23.174], [8.058, 2.377, 20.897], [1.401, 2.357, 19.463], [0.771, 7.652, 19.06], [4.842, 8.422, 12.327], [0.81, 8.219, 15.094], [8.966, 9.806, 17.176], [6.738, 7.644, 14.095], [0.746, 8.335, 13.416], [1.128, 5.832, 19.426], [5.844, 7.624, 15.722], [4.128, 2.193, 16.973], [3.992, 7.678, 21.124], [3.98, 4.024, 21.124], [8.391, 3.783, 16.452], [3.939, 9.43, 19.228], [5.36, 0.354, 17.607], [8.168, 1.067, 16.75], [6.42, 6.435, 11.78], [7.285, 6.438, 16.496], [9.872, 2.284, 16.687], [9.273, 7.59, 20.526], [5.107, 7.807, 17.549], [7.585, 4.975, 17.455], [10.007, 7.868, 17.922], [7.364, 9.169, 16.702], [7.4, 0.045, 14.379], [2.225, 7.799, 18.106], [4.646, 6.552, 15.273], [6.587, 0.346, 15.971], [0.075, 0.791, 17.502], [10.358, 2.194, 15.097], [4.145, 5.821, 19.39]]}, "structure_after_r2SCAN": {"cell_angstrom": [10.5, 10.5, 30.0], "elements": "O O O O O O O O Si O Si O O O Si O Si O O Si O Si O O Si Si Si O O O Si O O O Si O Si O O O Si O O O O O O O O Si Si Si Si O Si O O O O Si O O Si O Si O Si O O O Si Si Hf O O Hf Hf O O O O Hf O O O O O Hf O Hf O O O O Hf O O Hf O Hf O Hf O O O O O O Hf O O O O Hf Hf Hf O Hf O O Hf O O O Hf O Hf O O O Hf Hf O O Hf O Hf O O O Hf O Hf O Mo O Mo Ti O O O Mo Mo O O O O O O O O Mo O O Mo O O O O O Ti O O O", "tags": "001010101101101100101000000111100101010101101000101000101111001110101011212122221212212111121121211212122211222212112122112122122122112111121211111111111111111111111111111111", "positions_angstrom": [[5.346, 7.885, 5.325], [6.791, 5.822, 5.725], [7.406, 1.038, 12.509], [0.037, 2.566, 6.541], [0.259, 2.892, 17.751], [3.437, 4.273, 7.959], [8.652, 5.128, 11.958], [1.665, 0.792, 5.572], [3.795, 8.656, 11.231], [6.487, 1.042, 10.083], [1.586, 2.216, 6.335], [7.243, 5.055, 9.686], [0.434, 9.151, 10.589], [2.336, 8.826, 7.071], [7.276, 10.362, 9.249], [1.66, 3.315, 9.724], [7.77, 0.373, 6.173], [4.191, 5.452, 5.701], [6.688, 3.413, 11.57], [1.474, 7.513, 7.547], [4.922, 1.648, 12.115], [8.383, 5.905, 5.995], [7.542, 0.557, 7.769], [5.347, 9.317, 7.521], [9.937, 8.491, 5.784], [5.214, 8.133, 8.636], [2.143, 9.734, 5.71], [0.39, 3.807, 11.861], [0.457, 5.949, 15.663], [4.172, 7.982, 9.8], [9.945, 10.353, 10.995], [5.153, 6.782, 7.72], [8.458, 3.424, 7.86], [2.338, 1.926, 11.833], [2.932, 2.97, 8.774], [3.589, 10.236, 10.97], [5.375, 6.476, 6.123], [7.398, 8.735, 12.314], [8.534, 5.994, 7.62], [2.439, 7.9, 11.586], [9.028, 3.075, 6.362], [9.984, 8.702, 15.998], [9.835, 4.783, 9.645], [8.937, 9.77, 5.874], [0.297, 6.502, 11.31], [9.098, 7.178, 5.248], [3.725, 9.862, 5.269], [1.899, 6.135, 6.768], [8.701, 10.215, 9.988], [8.52, 4.809, 8.73], [6.302, 7.598, 12.643], [2.922, 4.879, 6.529], [5.168, 9.394, 5.892], [10.449, 7.977, 7.239], [7.952, 10.106, 13.024], [0.84, 8.941, 5.006], [6.574, 8.848, 9.398], [0.068, 1.341, 10.767], [9.51, 10.16, 12.564], [1.075, 2.58, 11.054], [6.382, 10.398, 5.459], [2.355, 1.893, 7.721], [1.14, 7.704, 10.653], [3.952, 2.161, 9.743], [6.415, 1.813, 11.52], [8.192, 1.866, 5.665], [3.681, 1.345, 11.15], [2.261, 3.598, 5.737], [1.565, 7.277, 9.137], [8.988, 4.465, 5.51], [10.094, 5.069, 11.225], [7.189, 4.923, 11.302], [3.845, 1.666, 24.866], [9.21, -0.08, 21.53], [2.556, 3.419, 25.236], [5.294, 6.884, 19.884], [1.179, 3.418, 23.766], [0.057, 8.668, 23.469], [7.837, 5.161, 23.275], [7.832, 8.663, 23.275], [5.437, 1.232, 15.984], [3.842, 8.666, 24.866], [5.975, 3.473, 17.917], [5.31, 5.167, 23.468], [4.996, 6.916, 25.287], [9.278, 1.662, 19.586], [2.583, 8.666, 23.283], [5.359, 3.446, 19.985], [3.949, -0.02, 21.309], [0.088, 3.28, 19.868], [8.875, 4.47, 19.024], [7.801, 6.915, 25.227], [6.71, -0.101, 21.627], [6.642, 5.242, 19.573], [1.179, 6.919, 23.768], [9.217, 3.49, 21.372], [2.551, -0.084, 25.237], [2.722, 8.686, 21.198], [1.471, 6.89, 21.502], [3.847, 5.166, 24.864], [1.442, -0.063, 21.657], [6.43, 3.418, 23.761], [3.329, 2.856, 16.765], [10.242, 6.919, 25.291], [4.998, 3.417, 25.288], [2.553, 6.919, 25.239], [6.537, 1.651, 19.829], [1.428, 3.424, 21.595], [9.09, 8.666, 24.858], [2.587, 5.17, 23.282], [0.06, 1.669, 23.47], [5.306, 8.669, 23.471], [6.665, 3.5, 21.581], [9.092, 1.668, 24.859], [5.449, -0.117, 19.934], [0.024, 0.02, 20.012], [4.993, -0.082, 25.29], [2.763, 1.651, 21.187], [7.8, -0.081, 25.224], [10.24, -0.083, 25.288], [3.753, 8.679, 17.411], [4.121, 1.741, 19.221], [7.803, 3.42, 25.236], [1.075, 8.741, 19.895], [6.423, -0.082, 23.758], [7.834, 1.675, 23.275], [8.055, 8.616, 21.114], [0.062, 5.169, 23.475], [10.244, 3.416, 25.29], [8.96, 9.244, 19.348], [1.177, -0.082, 23.766], [9.092, 5.165, 24.861], [2.442, 8.076, 16.057], [6.716, 6.822, 21.613], [6.426, 6.918, 23.758], [5.1, 8.707, 15.782], [2.732, 5.15, 21.177], [2.946, 0.144, 17.087], [6.464, 8.596, 19.862], [2.585, 1.664, 23.284], [8.085, 5.228, 21.116], [5.307, 1.669, 23.47], [8.008, 1.662, 21.196], [1.345, 1.641, 19.773], [0.71, 6.938, 19.361], [4.867, 8.297, 12.39], [0.81, 7.577, 15.336], [8.977, 9.099, 17.463], [6.583, 7.222, 14.232], [0.799, 7.798, 13.666], [1.072, 5.114, 19.75], [5.907, 6.992, 15.941], [4.123, 1.464, 17.251], [3.943, 6.982, 21.383], [3.932, 3.3, 21.405], [8.354, 3.082, 16.796], [3.888, 8.748, 19.491], [5.374, -0.326, 17.889], [8.146, 0.369, 17.054], [6.312, 6.175, 11.863], [7.294, 5.755, 16.708], [9.821, 1.582, 17.01], [9.221, 6.875, 20.815], [5.119, 7.143, 17.794], [7.542, 4.311, 17.745], [9.983, 7.194, 18.175], [7.387, 8.48, 16.873], [7.451, -0.435, 14.575], [2.185, 7.053, 18.458], [4.74, 5.872, 15.541], [6.596, -0.317, 16.186], [0.045, 0.086, 17.821], [10.312, 1.497, 15.422], [4.1, 5.104, 19.687]]}, "run_times": ["melt and quench of 2 cells with the learned potential PET-MAD, 64 runs (174 atoms): 2,381 to 6,620 s each on 4 vCPUs (AMD EPYC, Intel Xeon).", "r²SCAN relaxation, 127 runs (174 atoms): 99 to 1,526 s each on 16 vCPUs (AMD EPYC, Intel Xeon).", "HSE06 single point, 4 runs (174 atoms): 614 to 946 s each on 16 vCPUs (AMD EPYC, Intel Xeon)."]}